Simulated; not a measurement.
{"formula": "SbI3", "space_group": "R-3", "property": "relaxed structure and ground state", "method": {"name": "r²SCAN", "program": "ABINIT 10.8.3", "in_general": "The crystal is relaxed with density functional theory in ABINIT, a plane-wave PAW code, using r²SCAN, a meta-GGA functional, with spin. DFT starts from a learned potential's guess (PET-MAD or PET-OMat) where that lies near the starting structure, and from the starting structure too where the guess goes far. A few collinear magnetic orders are tried wherever a moment survives, and the relaxation keeps the starting symmetry unless such an order lowers it. All this is at 0 K, for perfectly ordered crystals, without zero-point energy, spin–orbit coupling, a Hubbard U or long-range dispersion forces. ABINIT's PAW files are the JTH set, which was made with PBE.", "caveats": ["Spin–orbit coupling, which is left out, may narrow this gap. In our tests on 207 iodides, pooled over methods from PBE and r²SCAN to hybrids and G₀W₀, it took 0.2 eV off the gap in the median, and up to 0.5."]}, "structure": {"cell": {"a": 7.559, "c": 21.48}, "sites": [["Sb", "6c", 0, 0, 0.1685], ["I", "18f", 0.0142, 0.3368, 0.9161]], "relaxed_in": "r²SCAN", "starting_structure": "a measured one from the Crystallography Open Database", "before_relaxation": {"space_group": "R-3", "cell": {"a": 7.48, "c": 20.9}, "sites": [["Sb", "6c", 0, 0, 0.182], ["I", "18f", 0.002, 0.3415, 0.9195]]}}, "values": {"volume_Å3_per_atom": 44.29, "density_g_per_cm3": 4.71, "formation_energy_eV_per_atom": -0.391, "band_gap_eV": 2.34, "least_direct_gap_eV": 2.35, "magnetic_order": "none"}, "measured": ["Measured at an unlisted temperature: a = 7.480 Å and c = 20.900 Å (Zeitschrift für Kristallographie 123, 67, 1966; COD 8104286). The relaxed volume is 5.0% larger. In the measured cell, the relaxed fractional coordinates put every atom within 0.29 Å of its measured place."], "notes_on_the_results": {"notes": ["Relaxed SbI₃: space group R-3, 8 atoms in the primitive cell, 44.29 Å³ per atom, 4.71 g/cm³", "Neighbours: Sb has 6 I (3 at 3.01 and 3 at 3.09 Å) [SbI₆ octahedron]. I has 2 Sb at 3.01 and 3.09 Å (91° apart).", "The strongest bonds, judged by their lengths, form layers, and the shortest contact between those is I–I at 4.38 Å.", "DFT ends in this structure both from the starting structure and from a learned potential's guess.", "Formation energy: −0.391 eV per atom, from rhombohedral Sb (space group R-3m) and solid I₂ (space group Cmce).", "Magnetism: no moments survive from a start with parallel spins.", "Band gap (r²SCAN): 2.34 eV, indirect, from a point near k = (0.05, 0.1, 1.42) to the zone-boundary point k = (0, 0, 1.5). At their nearest, the two edges' k-points lie 0.12 Å⁻¹ apart. The least direct gap is 2.35 eV, at the zone-boundary point k = (0, 0, 1.5). Spin–orbit coupling, which is left out, may narrow this gap. In our tests on 207 iodides, pooled over methods from PBE and r²SCAN to hybrids and G₀W₀, it took 0.2 eV off the gap in the median, and up to 0.5. Here k is in the reciprocal axes of the conventional cell."]}, "run_times": {"this_calculation": ["ABINIT, r²SCAN single point, 2 runs (8 atoms, 16 k-points, spin-polarised, light settings): 2.1 to 2.2 min each on 16 vCPUs (Intel Xeon).", "The learned potential PET-OMat, finite-difference Hessian to precondition DFT's relaxation, 3 runs (8 atoms): 7 to 13 s each on 4 vCPUs (AMD EPYC), summing to 32 s.", "ABINIT, r²SCAN relaxation, 3 runs (8 atoms): from 5.5 min (16 k-points, 3 steps) to 11 min (4×4×4 k-mesh, 3 steps) on 16 vCPUs, summing to 26 min.", "ABINIT, r²SCAN single point with band energies (8 atoms, 3×3×3 k-mesh, bands at 106 k-points): 7.5 min on 16 vCPUs (AMD EPYC).", "Together these used 10 vCPU-hours."]}}